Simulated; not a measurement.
{"material": "amorphous C₅₂Si₃₆H₁₂ at 2.365 g/cm³", "nominal_atomic_percent": {"C": 52.0, "H": 12.0, "Si": 36.0}, "how_its_cells_were_made": "Learned potentials (NEPs) cooled 6 melts of about 110 atoms (starting temperature 3500 to 3800 K) at 7.6 to 33 K/ps, at the stated density. Of several coolings of each, the amorphous one of lowest energy was annealed by the learned potential PET-MAD. The amorphous ones were 1 from NEP89 and 5 from the NEP fitted to PBEsol. VASP, in r²SCAN+rVV10 without spin, then relaxed each glass's atoms at 0 K. Springs hindered gas molecules from forming while it was hot. The density is an input. So fast a quench leaves far more dangling bonds than a real film has, and the composition may really crystallise or unmix.", "cell": "Number 6 of 6. One cell's values scatter about the glass's.", "atoms_in_the_cell": {"C": 58, "H": 14, "Si": 40}, "structure": {"method": "A learned potential's quench, last relaxed in r²SCAN+rVV10 by our DFT code.", "cubic_cell_side_angstrom": 10.88, "positions_angstrom": {"C": [[4.13, 3.19, 4.42], [7.18, 3.54, 5.38], [2.78, 7.19, 9.66], [0.45, 5.06, 5.44], [1.19, 0.1, 4.59], [5.3, 7.05, 7.83], [0.79, 5.1, 0.26], [5.01, 4.02, 7.54], [0.23, 7.24, 7.54], [8.75, 3.29, 0.46], [7.45, 6.49, 4.18], [5.66, 7.54, 9.05], [8.2, 0.69, 5.87], [3.41, 1.32, 10.45], [8.37, 5.72, 7.05], [9.09, 3.07, 3.35], [6.33, 7.31, 6.72], [4.24, 6.25, 3.88], [2.94, 1.48, 2.6], [2.7, 6.14, 6.85], [7.29, 9.53, 3.22], [8.58, 9.71, 0.55], [6.64, 6.94, 1.07], [1.37, 1.54, 5.16], [0.56, 9.53, 2.33], [5.03, 6.84, 0.95], [6.35, 0.79, 2.03], [3.28, 5.64, 9.56], [6.6, 8.83, 6.64], [3.67, 9.96, 4.02], [7.7, 6.86, 7.31], [6.03, 9.61, 5.7], [9.45, 0.55, 2.98], [10.04, 5.41, 4.89], [10.88, 8.12, 10.42], [8.12, 3.12, 8.15], [9.33, 5.86, 2.02], [5.78, 1.75, 0.98], [1.16, 4.24, 3.23], [9.07, 5.74, 9.8], [2.13, 6.92, 1.82], [6.16, 4.45, 10.28], [1.47, 7.76, 4.68], [7.76, 9.19, 7.62], [1.51, 4.84, 4.57], [4.19, 9.22, 2.97], [6.49, 4.23, 2.47], [9.81, 7.34, 2.41], [7.07, 7.74, 9.43], [8.09, 7.89, 8.33], [0.34, 4.22, 8.27], [5.42, 9.64, 0.18], [6.27, 1.31, 3.5], [3.64, 4.16, 1.41], [9.42, 1.83, 3.2], [2.62, 9.36, 7.07], [9.61, 8.93, 5.02], [5.95, 1.37, 8.88]], "H": [[5.41, 1.06, 7.98], [2.08, 10.16, 7.58], [5.25, 9.08, 5.16], [6.97, 0.98, 8.81], [0.55, 3.26, 7.78], [7.46, 9.99, 8.3], [2.54, 0.67, 10.58], [8.77, 2.94, 10.29], [0.39, 1.97, 5.42], [9.24, 2.5, 1.03], [1.95, 1.55, 6.09], [3.28, 1.89, 9.53], [3.69, 9.54, 7.23], [0.49, 9.01, 9.99]], "Si": [[4.66, 4.45, 3.03], [3.89, 7.35, 2.4], [0.82, 7.76, 2.89], [9.83, 7.34, 9.01], [7.96, 2.33, 6.54], [6.83, 3.37, 0.8], [6.96, 10.83, 4.63], [2.23, 9.46, 5.2], [5.21, 0.63, 10.42], [10.12, 4.61, 3.21], [2.66, 6.25, 4.99], [0.95, 5.53, 7.12], [8.81, 9.97, 6.32], [1.59, 4.59, 9.63], [10.04, 8.78, 1.08], [8.41, 8.07, 3.74], [1.94, 10.79, 2.86], [4.13, 5.56, 7.87], [8.08, 10.71, 1.95], [2.25, 2.79, 3.94], [5.68, 9.89, 2.06], [2.14, 7.67, 7.82], [7.43, 5.86, 2.41], [10.7, 7.46, 5.63], [5.39, 4.06, 5.78], [9.19, 4.58, 8.33], [3.83, 2.28, 1.14], [6.27, 3.31, 8.69], [4.52, 5.18, 0.08], [7.14, 8.68, 0.16], [10.52, 10.24, 3.88], [5.79, 6.35, 5.05], [7.22, 2.98, 3.67], [4.42, 1.38, 3.84], [1.97, 5.0, 1.73], [8.23, 5.18, 5.35], [4.5, 8.0, 10.41], [7.26, 6.04, 10.31], [9.75, 4.96, 0.43], [1.41, 7.01, 0.06]]}}, "density": {"method": "It's an input.", "g_per_cm3": 2.36}, "pressure": {"method": "The static pressure at that density, in r²SCAN+rVV10 by our DFT code.", "known_error": "It was within 1.5 GPa of VASP's in 19 films. It depends on the quench, and isn't a prediction of a deposited film's stress.", "gpa": -4.1}, "thermal_conductivity": {"method": "Calculated by the harmonic theory of Allen and Feldman, in r²SCAN+rVV10 without spin, by our plane-wave PAW DFT code. That relaxed the cell's atoms again at its volume, to 0.003 eV/Å, and found its force constants by perturbation theory, at 500 eV and the k-point (¼, ¼, ¼). They were interpolated to 4×4×4 wavevectors. The long-ranged forces of the Born charges are left out in this cell, where the filled and empty levels at that k-point, which may be a defect's, lie within 0.5 eV, and the levels there are smeared by 0.05 eV. A mode's diffusivity sums its couplings to the others by the heat flux, and we gave that sum's delta function a Gaussian's standard deviation of 1.8 meV, which is four spacings of the lower half of the modes. The modes have Bose–Einstein statistics, and the structure is frozen at every temperature. Anharmonicity, the long free paths of sound waves, any electrons' heat and a film's interfaces are left out.", "known_error": "It failed its check, and can read far too low. For 17 films of silicon nitride, silicon and carbon at room temperature, it gave a median 0.7 of the measured value, and 0.4 to 1.0 for eight in ten. It told them apart no better than one constant does. Hydrogenated silicon came out at a third of the measured value, and a bulk diamond-like carbon at under a tenth. Three carbon films read 0.8 to 1.5 at room temperature, and 0.4 to 0.9 at 100 K.", "cautions": ["Some of these results are doubtful; see the notes after them."], "at_300_k_w_per_m_k": 1.01, "along_x_y_and_z_at_300_k_w_per_m_k": [1.08, 0.884, 1.07], "by_temperature_w_per_m_k": {"100 K": 0.406, "150 K": 0.643, "200 K": 0.812, "250 K": 0.93, "300 K": 1.01, "400 K": 1.11, "500 K": 1.17, "600 K": 1.2}, "notes_on_the_results": {"cautions": ["In this cell, halving or doubling the Gaussian changes the value at 100 K by 20%."]}}, "run_times": ["r²SCAN+rVV10 relaxation, perturbation theory and Allen–Feldman sums in our DFT code (112 atoms): 531 s on 16 vCPUs (AMD EPYC)."]}